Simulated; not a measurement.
{"formula": "Sr2Bi2O2Se3", "space_group": "C2/m", "property": "point defect", "of": {"defect": "O on Se's site", "site": ["Se", "4i", 0.3714, 0, 0.2858]}, "method": {"name": "r²SCAN supercell at one k-point, searched from several starting structures in PBEsol, relaxed in VASP, given its energies by single points in our DFT code, corrected for its size, and set against HSE06's band edges", "program": "VASP 6.6.1 for the supercells' structures, with our DFT code for their energies, our DFT code for the band edges and the permittivity, and pydefect 0.10.1 for the correction", "known_error": "This sort of defect wasn't checked systematically, but donors' levels deeper than 0.1 eV were 0.4 eV from measured ones on average, and anion vacancies' 0.6 eV; formation energies were 0.5 eV off for Schottky and Frenkel pairs, nearly all in halides, and a like calculation of neutral oxygen vacancies was 0.8 eV off. All those tests but the oxygen vacancies' had VASP's energies for the supercells, and not our DFT code's. The cells weren't relaxed again in our DFT code, which would usually change the energies only slightly. A capture's relaxation and emission peak are more sensitive to that."}, "notes": ["The remaining notes are on the crystal's structure and ground state.", "Without spin–orbit coupling, the gap in r²SCAN of a compound of Pb, Bi or Po can be far wider than the real one, as it is in PbTe and Bi₂Te₃.", "With spin–orbit coupling a gap in r²SCAN is usually too narrow, so it needn't be nearer the real one than the gap without."], "caution": "Some of these results are doubtful; see the notes after them.", "values": {"host_band_gap_eV": 1.69, "stable_charges": [2, 0, -2], "further_charges_may_be_stable": true, "transition_levels": [{"charges": "+2/0", "above_valence_band_eV": null, "below_conduction_band_eV": null}, {"charges": "0/-2", "above_valence_band_eV": 1.28, "below_conduction_band_eV": 0.41}], "formation_energy_with_fermi_level_at_valence_band_top_eV": {"+2": null, "0": 0.69, "-1": 2.15, "-2": 3.26}, "formation_energy_with_fermi_level_in_mid_gap_eV": 0.69, "growth_for_these_energies": {"favours_the_defect": "most", "chemical_potentials_from_elements_at_0_K_eV": {"O": -1.8, "Se": -0.48}, "in_equilibrium_with": ["solid Sr₂Bi₂O₅ from the Materials Project"]}, "opposite_growth": {"chemical_potentials_from_elements_at_0_K_eV": {"O": -2.5, "Se": -0.72}, "in_equilibrium_with": ["solid SrSe from the Materials Project", "solid Sr₄Bi₆Se₁₃ from the Materials Project"], "adds_to_formation_energy_eV": 0.46}, "capture_of_a_carrier": {"charge_before": -2, "captures": "hole", "zero_phonon_line_eV": 1.11, "relaxation_energy_eV": 0.52, "mean_phonon_energy_meV": 23, "huang_rhys_factor": 23.0, "classical_barrier_to_nonradiative_capture_eV": 0.17, "emission_peak_if_radiative_eV": 0.59, "emission_width_at_300_K_eV": 0.4}}, "structure": {"cell": {"a": 13.566, "b": 4.101, "c": 9.581, "beta": 123.17}, "sites": [["Sr", "4i", 0.1069, 0, 0.3977], ["Bi", "4i", 0.3086, 0, 0.8624], ["O", "4i", 0.3126, 0, 0.6479], ["Se", "2a", 0, 0, 0], ["Se", "4i", 0.3714, 0, 0.2858]], "relaxed_in": "r²SCAN", "starting_structure": "a measured one from the Crystallography Open Database"}, "ground_state": {"method": "r²SCAN", "program": "our DFT code", "energy_above_hull_meV_per_atom": 0, "magnetic_order": "none"}, "notes_on_the_results": {"notes": ["Charges from +2 to −2 were calculated, in a supercell of 54 atoms whose images lie 10.2 Å apart. There, at one mean-value k-point, away from Γ, VASP relaxed 19 defect structures with PBEsol, and then, with r²SCAN, the best at each charge that the defect held. A relaxation stops, often at its first step in the second functional, once it is predicted to gain under 4 meV more in the first or 8 meV in the second, and that gain is counted. One that runs out of steps may have up to 50 meV left. The size correction (after Kumagai and Oba) uses a static permittivity of 12 to 83 by axis. Of two sites it is on the one that is lowest at a charge of 0, by 0.22 eV in PBEsol. Its other charges were started only there, and on another site its levels may differ.", "Aligned by the mean electrostatic potential, HSE06's valence-band top lies 0.18 eV below r²SCAN's, and its conduction-band bottom 0.03 eV above r²SCAN's, whose gap is 1.48 eV with the supercell's settings. These values leave out spin–orbit coupling, which narrows the ground state's gap by 0.45 eV. Unless it is said below, a deep level stays put while those edges move, so its depth changes by that edge's shift.", "The formation energies and levels are from single points in our DFT code with r²SCAN, at the same k-point, on the structures that VASP relaxed: the perfect cell's and the defect's at charges of +2, 0, −1 and −2. The elements' energies are our DFT code's too, as the chemical potentials are. The structures, the spins, the orbitals that decide which states count and the relaxation that follows a capture are VASP's. So are r²SCAN's own gap and band edges above.", "A charge between +2 and 0 may be stable too. The level (0/−2) takes more than one electron at once (negative U), and there the charge −1 lies 0.17 eV higher.", "At a charge of 0, it has 2 Bi at 2.18 Å, where Se had 2 Bi at 2.90 Å and 4 Sr at 3.44 to 3.54 Å (of which 4 Sr are now 3.83 to 4.10 Å away), and lies 0.8 Å off the site. At a charge of +2, it has 2 Bi at 2.17 Å and 1 Sr at 3.70 Å, where Se had 2 Bi at 2.90 Å and 4 Sr at 3.44 to 3.54 Å (of which 3 Sr are now 3.75 to 4.12 Å away), and lies 0.7 Å off the site, and two Se have formed a bond of 2.46 Å. At a charge of −2, it has 1 Bi at 2.09 Å and 2 Sr at 2.43 to 2.48 Å, where Se had 2 Bi at 2.90 Å and 4 Sr at 3.44 to 3.54 Å (of which 2 Sr are now 4.06 to 4.16 Å away and 1 Bi is now 4.08 Å away), and lies 1.5 Å off the site, and one Bi atom has moved 0.8 Å towards the defect's site.", "At a charge of −2 the defect can capture a hole from the valence-band top, which frees 1.11 eV. The atoms then move, by 6.6 amu^½ Å in mass-weighted distance, and give 0.52 eV to phonons, so the emission peaks at 0.59 eV. Of that relaxation, 0.16 eV is the correction for the cell's size, mostly for the ions' polarisation beyond it. The motion and its forces are only those within the cell. By the forces that set off that motion, the phonons' mean energy is 23 meV, and so the Huang–Rhys factor is 23. That makes the band 0.26 eV wide at half its height in the cold, and 0.40 eV at 300 K. The two states' parabolas cross 0.17 eV up, which is the classical barrier to capture without light. Any error in HSE06's gap passes into these energies. This capture is at the level (−1/−2), 1.11 eV above the valence-band top and 0.58 eV below the conduction-band bottom. That isn't among the levels above, since the state at a charge of −1 misses being stable by 0.17 eV where it comes nearest. In that state, with one unpaired electron and 49% of the atoms' spin on one Bi, it has 1 Bi at 2.08 Å and 2 Sr at 2.49 Å, where Se had 2 Bi at 2.90 Å and 4 Sr at 3.44 to 3.54 Å (of which 2 Sr are now 4.02 to 4.22 Å away and 1 Bi is now 4.06 Å away), and lies 1.4 Å off the site. Stiff modes rule the phonons' mean energy, so the Huang–Rhys factor is a lower bound. In our tests in GaN, this method's emission peaks were 0.15 to 0.9 eV too low.", "That near the valence-band top, and at so high a charge, (+2/0) may not lie in the gap at all, given the error of the correction for the cell's size.", "O₂ is taken as no richer than at 1000 K and 1 bar, and all else is at 0 K. With the Fermi level less than 0.06 eV below the conduction-band bottom its energy is below zero, so it would form until it had pushed the Fermi level back.", "The level (+2/0) lies inside r²SCAN's own valence band, and would leave the gap if it moved with that edge to HSE06's. An electron that might trap itself beside it wasn't sought. Only the nearest neighbours are listed, so longer bonds may be left out.", "With two or more holes, this defect may have a lower structure than the search found, since the atoms around it can then bond or move in more ways than were tried. So the values that this is likeliest to change aren't given, and the others are for the structures that were found.", "The remaining notes are on the crystal's structure and ground state.", "The crystal's relaxation began in space group P2_1/c with 18 atoms in the primitive cell, and ended within 0.03 Å of the higher symmetry of space group C2/m."]}, "run_times": {"this_property": ["Our DFT code, r²SCAN single point, 6 runs: from 8 s (9 atoms, 48 k-points) to 67 s (54 atoms, 1 k-point) on 4 vCPUs, summing to 4.0 min.", "Our DFT code, HSE06 single point with band energies (9 atoms, 81 k-points, bands at 5 k-points): 2.6 min on 16 vCPUs (AMD EPYC).", "Our DFT code, r²SCAN single point with band energies (9 atoms, 108 k-points, bands at 4 k-points): 24 s on 4 vCPUs (AMD EPYC).", "Our DFT code, r²SCAN DFPT Γ-point phonons, permittivity and Born charges with their ground state (9 atoms, 81 k-points, 375-point k-mesh for the density and further k-points of its own for the field's response): 1.9 min on 16 vCPUs (AMD EPYC).", "pydefect, finite-size charge corrections, 19 runs: 3 to 4 s each on 4 vCPUs (AMD EPYC), summing to 62 s.", "Its runs, timed or not, include those on the perfect crystal, and any on an element, but not those behind its hull of competing phases."]}}